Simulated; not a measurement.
{"formula": "CsRbSn2Sb2", "space_group": "P3m1", "property": "relaxed structure and formation energy", "method": {"name": "r²SCAN+rVV10", "program": "dft"}, "notes": ["A learned potential took the relaxation's first steps, and DFT finished it. No distortion of lower symmetry was looked for, except any that an order of spins or orbitals brings, so the crystal may be unstable against one.", "The values with spin–orbit coupling rest on a further run, with no atom moved. All the others leave it out.", "The hull is built from a list of measured and predicted phases of these elements, in the same method. Most of those were relaxed by a learned potential and then loosely by DFT, which in a few left the potential's cell as it was.", "A label such as Sn1 counts that element's sites, in the structure's order.", "Our list of phases has no other structure of this formula, so none was compared.", "With spin–orbit coupling a gap in r²SCAN+rVV10 is usually too narrow, so it needn't be nearer the real one than the gap without."], "caution": "Some of these results are doubtful; see the notes after them.", "values": {"formation_energy_eV_per_atom": -0.441, "energy_above_hull_meV_per_atom": 0, "cohesive_energy_eV_per_atom": 2.8, "band_gap_eV": 0.48, "gap_is_direct": false, "least_direct_gap_eV": 0.51, "density_g_per_cm3": 4.91, "volume_Å3_per_atom": 39.44, "magnetic_order": "none", "formation_energy_with_spin_orbit_eV_per_atom": -0.441, "band_gap_with_spin_orbit_eV": 0.35, "least_direct_gap_with_spin_orbit_eV": 0.41, "dimensions_of_bonding": 3, "is_polar": true, "nearest_neighbours_Å": {"Sn–Sb": 2.92, "Rb–Sb": 3.64, "Cs–Sb": 3.78}, "neighbours": {"Cs": "3 Sb at 3.78 Å, 3 Sn at 3.91 Å and 6 Cs at 4.44 Å [1 more Sb at 4.34 Å]", "Rb": "3 Sb at 3.64 Å, 3 Sn at 3.76 Å and 6 Rb at 4.44 Å [1 more Sb at 4.15 Å]", "Sn1": "3 Sb at 2.92 Å and 3 Cs at 3.91 Å", "Sn2": "3 Sb at 2.92 Å and 3 Rb at 3.76 Å", "Sb1": "3 Sn at 2.92 Å and 3 Rb at 3.64 Å", "Sb2": "3 Sn at 2.92 Å and 3 Cs at 3.78 Å"}, "lowest_mixture_of_other_formulas": [{"formula": "CsSnSb", "space_group": "P6_3mc", "share_of_atoms": 0.5, "formation_energy_eV_per_atom": -0.452, "structure_is_by_analogy": true}, {"formula": "RbSnSb", "space_group": "P6_3mc", "share_of_atoms": 0.5, "formation_energy_eV_per_atom": -0.429, "structure_is_by_analogy": true}], "energy_above_that_mixture_meV_per_atom": 0}, "structure": {"cell": {"a": 4.442, "c": 13.849}, "sites": [["Cs", "1a", 0, 0, 0], ["Rb", "1b", "1/3", "2/3", 0.5002], ["Sn", "1c", "2/3", "1/3", 0.2127], ["Sn", "1c", "2/3", "1/3", 0.6992], ["Sb", "1a", 0, 0, 0.3134], ["Sb", "1b", "1/3", "2/3", 0.7999]], "relaxed_in": "r²SCAN+rVV10", "before_relaxation": {"source": "a calculated one from the Open Quantum Materials Database", "space_group": "P3m1", "cell": {"a": 4.517, "c": 14.023}, "sites": [["Cs", "1a", 0, 0, 0], ["Rb", "1b", "1/3", "2/3", 0.4994], ["Sn", "1c", "2/3", "1/3", 0.2113], ["Sn", "1c", "2/3", "1/3", 0.7025], ["Sb", "1a", 0, 0, 0.3114], ["Sb", "1b", "1/3", "2/3", 0.8026]]}}, "notes_on_the_results": {"notes": ["With a gap as narrow as this crystal's, r²SCAN+rVV10 can put the wrong valley lowest, as it does in Ge.", "The formation energy is relative to bcc Cs, bcc Rb, grey Sn and rhombohedral Sb.", "The relaxed crystal is itself among the listed phases, one from OQMD.", "No moments survive from a start with parallel spins.", "The band gap is indirect, from a point near k = (0.04, 0.02, 0) to Γ. At their nearest, the two edges' k-points lie 0.08 Å⁻¹ apart. The least direct gap lies at Γ. Here k is in the reciprocal axes of the conventional cell.", "In r²SCAN+rVV10, a gap as narrow as this crystal's is often half the real one, or less."], "on_the_method": {"known_error": "On compounds with a large volume per atom in our tests, it missed measured formation enthalpies by 0.06 eV per atom and volumes by 1.7% on average. Its competing phases and elements may have used any of our builds. Put on one zero, their energies agreed within 0.13 meV per atom in nine of ten, but about one magnetic run in fifty ended in another state."}}, "run_times": {"relaxation_and_ground_state": ["The learned potential PET-MAD, first guess at the structure, which DFT may not use (6 atoms): 15 s on 4 vCPUs (Intel Xeon).", "r²SCAN+rVV10 single point, 2 runs (6 atoms): 10 s (72 k-points) and 15 s (50 k-points, spin-polarised) on 4 vCPUs (Intel Xeon).", "r²SCAN+rVV10 relaxation (6 atoms, 144 k-points, 7 steps): 38 s on 4 vCPUs (Intel Xeon).", "r²SCAN+rVV10 relaxation (6 atoms, 225 k-points, 2 steps): 4 s on 16 vCPUs (AMD EPYC).", "r²SCAN+rVV10 single point with band energies, 4 runs (6 atoms, 144 k-points): from 14 s (bands at 5 k-points) to 25 s (bands at 69 k-points) on 4 vCPUs (Intel Xeon), summing to 74 s.", "r²SCAN+rVV10+SOC single point with band energies, 2 runs (6 atoms, 72 k-points): 5 s (bands at 9 k-points) and 13 s (with a search for the band edges over many further k-points) on 16 vCPUs.", "Together these used 16 vCPU-minutes."]}}